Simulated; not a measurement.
{"formula": "Na2Hg(CO3)2", "space_group": "R-3", "property": "orbital make-up of the electronic states", "method": {"name": "r²SCAN, with Löwdin's projections of the states", "program": "our DFT code", "known_error": "In our tests on 61 crystals, our DFT code and VASP agreed within 0.05 eV on a centre and 1 point on a share nine times in ten, but another choice of orbitals often changes a share by 10 to 60% of itself, and typically moves a centre by 0.1 eV, or by 0.3 for an early metal's d and 0.7 for a metal's p."}, "notes": ["Our DFT code projects the states on free atoms' orbitals, made orthogonal by Löwdin's method, and our own script averages over energy, so counts and shares are approximate.", "A shell's centre is the mean energy of the middle 80% of its filled states, over all its element's atoms, and its marks are the means around their 10% and 90% points. Its count includes its share of the bonds, so a formally empty shell has one too.", "What a shell has below the lowest energy that is counted, as in the 2s bands of N, O and F, is left out, so its count can be short.", "Energies are from the valence-band top, and states are counted down to −12 eV, or −17 for Hg 5d. A shell may have gaps between its marks, so its centre is a mean and needn't be a level. Weight in a distant band can pull a mark far out, and the centre too.", "The shares of the highest filled and the lowest empty state are means over any states that are degenerate with them. Those within 0.3 eV can differ, since a flatter band nearby can outweigh that state.", "These states are calculated without spin–orbit coupling, which would split Hg 5d.", "The remaining notes are on the crystal's structure and ground state.", "The gap in r²SCAN is typically 20 to 30% too narrow, by our tests."], "caution": "Some of these results are doubtful; see the notes after them.", "values": {"filled_shells": {"Hg 5d": {"electrons_per_atom": 9.9, "centre_eV": -4.85, "lower_mark_eV": -6.6, "upper_mark_eV": -2.8}, "C 2p": {"electrons_per_atom": 1.4, "centre_eV": -6.2, "lower_mark_eV": -7.0, "upper_mark_eV": -4.3}, "O 2p": {"electrons_per_atom": 4.9, "centre_eV": -3.34, "lower_mark_eV": -7.4, "upper_mark_eV": -0.6}}, "shares_within_0.3_eV_of_the_valence_band_top_percent": {"O 2p": 93, "Hg 5d": 6, "the rest": 1}, "shares_within_0.3_eV_of_the_conduction_band_bottom_percent": {"O 2p": 19, "C 2p": 7, "the rest": 73}, "shares_of_the_highest_filled_state_percent": {"O 2p": 93, "Hg 5d": 6, "the rest": 1}, "shares_of_the_lowest_empty_state_percent": {"O 2p": 18, "C 2p": 7, "the rest": 74}}, "structure": {"cell": {"a": 5.052, "c": 17.712}, "sites": [["Na", "6c", 0, 0, 0.1851], ["Hg", "3a", 0, 0, 0], ["C", "6c", 0, 0, 0.4177], ["O", "18f", 0.0284, 0.2682, 0.5809]], "relaxed_in": "r²SCAN", "starting_structure": "a calculated one, made by putting other elements into a structure from the Materials Project or the Crystallography Open Database and relaxing it with the learned potential PET-OMat"}, "ground_state": {"method": "r²SCAN", "program": "our DFT code", "energy_above_hull_meV_per_atom": 15, "magnetic_order": "none"}, "notes_on_the_results": {"notes": ["The rest of the states lies in shells that aren't named, such as most elements' outer s, or in no orbital, as between the atoms. At the conduction-band bottom it is so large that the named shells are a poor description. Most metals' empty p shells aren't projected on, so their neighbours' counts and shares take in part of that weight.", "The remaining notes are on the crystal's structure and ground state.", "The crystal lies 15 meV per atom above another structure of this formula, one built by analogy with a form of Na₂CuC₂O₆, in space group P2_1/c."]}, "run_times": {"this_property": ["Our DFT code, r²SCAN single point with density of states (11 atoms, 6×6×6 k-mesh, 13×13×13 k-mesh for the density of states): 20 s on 16 vCPUs (Intel Xeon)."]}}